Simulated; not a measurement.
{"formula": "MgCd3Cl8", "space_group": "R-3m", "property": "refractive index and optical absorption", "method": {"name": "r²SCAN+rVV10 by independent particles, moved to HSE06's gap, without excitons, local fields, phonons or spin–orbit coupling", "program": "dft", "known_error": "In our tests on 54 crystals with direct gaps over 1.2 eV, it missed the refractive index measured below the gap by 3% on average, while Abbe numbers were about a quarter too high, and absorption near the edge was often only half the measured."}, "notes": ["Local fields would lower the index and the absorption most for light polarised perpendicular to its layers. In our tests on four layered semiconductors, that index less the one within the layers was 0.2 to 0.6 too high, so a large birefringence may be half the real one, and a small one many times too small or of the wrong sign.", "The onsets rest on HSE06's gap, which is too narrow in such halides, and leave out excitons, which lower a real edge and so take back part of that error. In our tests on five, that gap lay from 1.5 eV under the measured edge of absorption to 0.3 above it.", "The remaining notes are on the crystal's structure and ground state.", "The gap of a halide in r²SCAN+rVV10 is typically 25 to 35% too narrow, by our tests."], "values": {"refractive_index_at_long_wavelengths": 1.81, "electronic_permittivity": 3.28, "refractive_index_at_589_nm": 1.84, "refractive_index_at_589_nm_by_polarisation": {"across c": 1.85, "along c": 1.81}, "birefringence_at_long_wavelengths": 0.04, "birefringence_at_589_nm": 0.043, "abbe_number": 40, "onset_of_direct_absorption_at_1_per_μm_eV": 5.35, "onset_above_band_gap_eV": 0.25, "onset_of_direct_absorption_at_10_per_μm_eV": 6.05, "direct_absorption_at_589_nm_per_μm": 0, "efficiency_of_an_ideal_solar_cell_0.5_μm_thick_by_direct_absorption_percent": 0.0}, "structure": {"cell": {"a": 7.57, "c": 17.491}, "sites": [["Mg", "3a", 0, 0, 0], ["Cd", "9e", 0.5, 0, 0], ["Cl", "6c", 0, 0, 0.251], ["Cl", "18h", 0.16, 0.84, 0.0807]], "relaxed_in": "r²SCAN+rVV10", "starting_structure": "a calculated one from the Alexandria database"}, "ground_state": {"method": "r²SCAN+rVV10", "program": "dft", "energy_above_hull_meV_per_atom": 7, "magnetic_order": "none"}, "notes_on_the_results": {"notes": ["Every transition is moved up by 0.81 eV, which makes the least direct gap 5.11 eV, as in HSE06. That is also its band gap.", "The transition across r²SCAN+rVV10's least direct gap, at Γ, is forbidden or nearly so: its Kane energy 2|p|²/m is under 0.01 eV. The first transition at that point whose mean Kane energy is 1 eV or more lies 0.19 eV higher.", "Some polarisation reaches 1 per μm at 5.30 eV, and at 5.64 eV all of them do, a spread of 0.34 eV. By axis, it is first reached at 5.64 eV across c and 5.30 eV along c.", "Up to 12 eV, the mean ε₂, smoothed by 0.1 eV, has peaks of 4.0 at 7.8 eV, 5.3 at 9.1 eV and 5.7 at 11.3 eV.", "The remaining notes are on the crystal's structure and ground state.", "The crystal's relaxation began in space group C2/m with 12 atoms in the primitive cell, and ended within 0.03 Å of the higher symmetry of space group R-3m."]}, "run_times": {"this_property": ["HSE06 single point with band energies (12 atoms, 3×3×3 k-mesh, bands at 4 k-points): 27 s on 16 vCPUs (AMD EPYC).", "r²SCAN+rVV10 single point with independent-particle optics (12 atoms, 4×4×4 k-mesh, 117 bands, k·p interpolation between the k-points): 41 s on 4 vCPUs (AMD EPYC).", "r²SCAN+rVV10 single point with independent-particle optics (12 atoms, 4×4×4 k-mesh, 1 k-point for the optics, 28 empty bands): 18 s on 4 vCPUs (AMD EPYC).", "Together these used 11 vCPU-minutes."]}}